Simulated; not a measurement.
{"formula": "Ra2MnCl6", "space_group": "P2_1/c", "property": "lattice thermal conductivity", "of": {"temperature_K": 600}, "method": {"name": "the phonons' Boltzmann equation with three-phonon, four-phonon and isotope scattering but none by spins, and wave-like tunnelling between branches, on forces from r²SCAN+U+rVV10", "program": "The DFT code, phono3py 4.13 and FourPhonon 1.3, with our own scripts for the force constants", "known_error": "In our tests near 300 K, some in PBEsol, crystals that were too anharmonic for this method or had imaginary modes came out at 0.3 to 4 times the measured value."}, "notes": ["The crystal is taken as perfectly ordered, and any mixing of its elements on one kind of site, as in a solid solution, would usually lower the conductivity, and greatly if their masses differ widely.", "The forces are those of the antiferromagnetic state that was calculated, at 0 K. Heat that the spins carry is left out, and so is their scattering of phonons. That scattering would lower the lattice's part, above all where the spins are disordered. In our test at 300 K, MnF₂, MnO and MnTe, and NiO and Fe₂O₃ with a U, came out at 0.7 to 1.4 times their measured conductivities, but Cr₂O₃ at 3.4 times.", "Ra is taken as one isotope, and the defects that radioactive decay leaves in a real crystal, which lower its conductivity, are left out.", "Wavevectors q are in the reciprocal axes of the conventional cell.", "The vibrations are calculated without spin–orbit coupling, which can shift them with such heavy atoms.", "The remaining notes are on the crystal's structure and ground state.", "Nearly all the compounds of Ra from which the hull is built are copies of like elements' compounds, so a missing competing phase is likelier than usual.", "In our tests on five chlorides and bromides, the gap in r²SCAN with a U was up to 1.5 eV too narrow.", "r²SCAN+U+rVV10 can choose the wrong magnetic order, or give one to a crystal that really has none."], "caution": "Some of these results are doubtful; see the notes after them.", "structure": {"cell": {"a": 6.652, "b": 8.03, "c": 11.674, "beta": 122.73}, "sites": [["Ra", "4e", 0.2846, 0.097, 0.7405], ["Mn", "2a", 0, 0, 0], ["Cl", "4e", 0.175, 0.0166, 0.2513], ["Cl", "4e", 0.2091, 0.7141, 0.0433], ["Cl", "4e", 0.3567, 0.1655, 0.0387]], "relaxed_in": "r²SCAN+U+rVV10 (U = 1.7 eV on Mn)", "starting_structure": "a guess, made by putting other elements into another crystal's structure, with its cell estimated from like compounds, by learned potentials and a fit to DFT's volumes"}, "values": {"conductivity_W_per_m_K": null}, "ground_state": {"method": "r²SCAN+U+rVV10", "program": "dft", "energy_above_hull_meV_per_atom": 2, "magnetic_order": "antiferromagnetic"}, "notes_on_the_results": {"notes": ["The conductivity isn't settled, since in displacements as large as thermal motion's at 600 K the cubic forces are 34.4% of the harmonic ones, and we trust force constants of the lattice at rest only up to 30%. The fitted force constants give no imaginary phonon.", "Its phonons' widths are on average 10.7% of their frequencies, where we trust this perturbation theory only up to 8%. The solution itself came to 0.48 W/(m K), as a mean over directions. That and the figures below may be far off, and count as no values. In our tests, crystals that were too anharmonic mostly came out at 0.4 to 0.9 times their measured conductivities, but CuI at 4 times. The force constants were fitted to the forces in 78 randomly displaced supercells, with Born charges found by perturbation theory with PBEsol+U, on the crystal as relaxed in that, with a U of 3.9 eV on Mn.", "By direction, the solution came to 0.44 W/(m K) along a, 0.43 along b and 0.50 along c, and its principal values are 0.43, 0.43 and 0.58. The lowest lies 13° from a.", "The heat capacity is 1.41 MJ/(m³ K). In displacements as large as classical thermal motion's, the cubic forces are 34% of the harmonic ones. The strongest bonds set that figure, which says little of a loosely held atom. Over all the modes, most of which carry little heat, the phonons' widths are on average 10.7% of their frequencies. Four-phonon collisions make 17% of the scattering of those that carry the heat.", "Half of the heat is carried by phonons below 22 cm⁻¹, and nine tenths below 57, in a spectrum that reaches 260. Half is carried by free paths of over 12 nm, in modes that hold 0.50% of the heat capacity. Half is carried by phonons that are faster than 1.6 km/s, and half by those that live longer than 6.6 ps. These medians follow whichever modes still carry the heat, so more scattering can raise them.", "By frequency, in steps of 10 cm⁻¹ from zero, the shares of the heat are 7, 34, 30, 11, 6, 4, 2, 1, 1 and 1%, with 5% above 100. By branch, counted from the lowest at each wavevector, the first 6 carry 29, 28, 22, 3, 3 and 1%, and the other 48 together 14%.", "These are the 8 modes with the largest shares of the heat on this mesh of 405 wavevectors, each with its number of equivalent wavevectors, its frequency, speed and lifetime, and their joint share: branch 3 at q = (0, 0, 1/5), ×2, 22 cm⁻¹, 3.2 km/s, 12 ps, 3.2%; branch 1 at q = (0, 1/9, 0), ×2, 8 cm⁻¹, 1.6 km/s, 60 ps, 2.9%; branch 3 at q = (0, 1/9, 1/5), ×4, 26 cm⁻¹, 2.9 km/s, 7.6 ps, 2.7%; branch 2 at q = (0, 1/9, 0), ×2, 9 cm⁻¹, 1.8 km/s, 45 ps, 2.6%; branch 3 at q = (0, 1/9, 0), ×2, 11 cm⁻¹, 2.3 km/s, 28 ps, 2.6%; branch 2 at q = (1/9, 0, −1/5), ×2, 10 cm⁻¹, 1.5 km/s, 41 ps, 2.5%; branch 1 at q = (0, 1/9, 1/5), ×4, 10 cm⁻¹, 1.6 km/s, 20 ps, 2.2%; branch 3 at q = (1/9, 1/9, −1/5), ×4, 23 cm⁻¹, 2.7 km/s, 6.9 ps, 2.1%. The modes nearest Γ also stand for the longer waves that the mesh misses, so their shares, and those of the lowest frequencies, depend on the mesh. The four-phonon rates are sampled at random, so the lifetime and share of a mode that is scattered mostly that way can be far off.", "It would be 14% higher without four-phonon scattering, the same with one isotope of each element, and the same by relaxation times, which treat every collision as resisting the flow. Tunnelling between modes gives 37% of it, or 0.18 W/(m K), which is left out of the shares of the heat above. Our own correction for the longest sound waves, which phono3py's mesh samples poorly, gives 10% of the conductivity. In grains of 100 nm, whose walls scatter every phonon, it is 0.43 W/(m K), or 90% as much. That includes 0.18 W/(m K) of tunnelling, which was calculated again with the walls' scattering added to the modes' widths. Of the heat in those grains, tunnelling aside, half is carried below 24 cm⁻¹ and nine tenths below 63, and the lowest three branches carry 75%. With tunnelling, the conductivity within such a grain is 0.39 W/(m K) along a, 0.38 along b and 0.45 along c. Tunnelling isn't calculated again for the mean values without four-phonon scattering and with one isotope of each element, but is held at 0.18 W/(m K).", "By the fitted force constants, the lowest optical mode at Γ is 44 cm⁻¹, moving the atoms mostly along b, with 88% of its kinetic energy on Ra and 12% on Cl; and the lowest mode of the waves that double the cell, at q = (0, 0, 1/2), is 28 cm⁻¹, with 70% of its kinetic energy on Ra and 24% on Cl. Under 40 cm⁻¹ the fit can be off by tens of cm⁻¹, and can hide a weak instability. A mode can be low because its atoms are heavy, so these shares needn't show which atom is held most loosely.", "At 600 K its phonons are strongly damped. Heat then also shifts their frequencies, which is left out, and can change the value by a third or more.", "A separate calculation of its harmonic spectrum, by frozen waves, found no imaginary mode at its own wavevectors."]}, "run_times": {"this_property": ["Drawing of randomly displaced supercells: 2 s on 4 vCPUs (AMD EPYC).", "r²SCAN+U+rVV10 single point, 82 runs (spin-polarised): from 65 s (54 atoms, 2 k-points) to 17 min (90 atoms, 6 k-points) on 16 vCPUs (AMD EPYC), summing to 4.4 h.", "PBEsol+U single point (18 atoms, 24 k-points, spin-polarised): 34 s on 4 vCPUs (AMD EPYC).", "PBEsol+U single point (18 atoms, 72 k-points, spin-polarised): 25 s on 16 vCPUs (AMD EPYC).", "PBEsol+U relaxation (18 atoms, 24 k-points, spin-polarised, 7 steps): 46 s on 16 vCPUs (AMD EPYC).", "PBEsol+U single point with band energies, 2 runs (18 atoms, 72 k-points, spin-polarised): 38 s (bands at 60 k-points) and 43 s (bands at 86 k-points) on 16 vCPUs (AMD EPYC).", "PBEsol+U DFPT permittivity and Born charges with their ground state (18 atoms, 24 k-points, 128-point k-mesh for the field's response in a reduced basis, spin-polarised): 3.5 min on 32 vCPUs (AMD EPYC).", "phono3py and FourPhonon, phonon Boltzmann transport with three-phonon scattering and randomly sampled four-phonon processes, after a fit of force constants to given forces (18 atoms, 405 three-phonon q-points): 4.8 min on 16 vCPUs (AMD EPYC).", "Together these used 74 vCPU-hours."]}}